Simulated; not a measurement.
{"formula": "Sc6CoAl3", "space_group": "P2_1/m", "property": "orbital make-up of the electronic states", "method": {"name": "r²SCAN, with Löwdin's projections of the states", "program": "our DFT code", "known_error": "In our tests on 61 crystals, our DFT code and VASP agreed within 0.05 eV on a centre and 1 point on a share nine times in ten, but another choice of orbitals often changes a share by 10 to 60% of itself, and typically moves a centre by 0.1 eV, or by 0.3 for an early metal's d and 0.7 for a metal's p."}, "notes": ["Our DFT code projects the states on free atoms' orbitals, made orthogonal by Löwdin's method, and our own script averages over energy, so counts and shares are approximate.", "A shell's centre is the mean energy of the middle 80% of its filled states, over all its element's atoms, and its marks are the means around their 10% and 90% points. Its count includes its share of the bonds, so a formally empty shell has one too.", "Energies are from the Fermi level, and states are counted down to −12 eV, or −17 for Sc 3d and Al 3p. A shell may have gaps between its marks, so its centre is a mean and needn't be a level. Weight in a distant band can pull a mark far out, and the centre too.", "Densities of states are of both spins, and are converged to about 5%, except beside narrow peaks and in dips. Those at the Fermi level are averaged over about 0.1 eV, so beside a steep edge they take in its tail.", "The rest of the states lies in shells that aren't named, such as most elements' outer s, or in no orbital, as between the atoms. Most metals' empty p shells aren't projected on, so their neighbours' counts and shares take in part of that weight.", "The d shell of Sc is wide enough to take in part of the neighbours' states, so its weight in the filled states and at the Fermi level can be too high.", "The remaining notes are on the crystal's structure and ground state.", "r²SCAN puts the magnetic metals Cr, Fe and Co too low in energy beside many of their compounds, so one that has been made can seem unstable, most of all where that element is among its competing phases.", "r²SCAN can give a metal moments that are too large, or that the real one lacks, and can choose the wrong order."], "caution": "The crystal's structure or ground state is in some doubt; see the notes after the results.", "values": {"filled_shells": {"Sc 3d": {"electrons_per_atom": 1.9, "centre_eV": -1.42, "lower_mark_eV": -3.7, "upper_mark_eV": -0.2}, "Co 3d": {"electrons_per_atom": 7.8, "centre_eV": -2.09, "lower_mark_eV": -3.2, "upper_mark_eV": -1.1}, "Al 3p": {"electrons_per_atom": 2.6, "centre_eV": -2.24, "lower_mark_eV": -5.0, "upper_mark_eV": -0.7}}, "states_at_the_fermi_level_per_eV_per_atom": 0.65, "mean_states_per_eV_per_atom_in_ranges_from_the_fermi_level": {"−1.5 to 0 eV": 0.86, "−0.3 to 0 eV": 0.72, "0 to 0.3 eV": 0.73, "0 to 1.5 eV": 0.89}, "shares_at_the_fermi_level_percent": {"Sc 3d": 75, "Al 3p": 11, "Co 3d": 3, "the rest": 11}, "states_at_the_fermi_level_per_eV_per_atom_of_its_element": {"Sc 3d": 0.81, "Co 3d": 0.22, "Al 3p": 0.23}}, "structure": {"cell": {"a": 8.271, "b": 4.799, "c": 10.578, "beta": 110.03}, "sites": [["Sc", "2e", 0.0363, 0.25, 0.4184], ["Sc", "2e", 0.2697, 0.25, 0.0065], ["Sc", "2e", 0.3643, 0.25, 0.3412], ["Sc", "2e", 0.397, 0.25, 0.6413], ["Sc", "2e", 0.6481, 0.25, 0.1811], ["Sc", "2e", 0.8229, 0.25, 0.8356], ["Co", "2e", 0.5397, 0.25, 0.9077], ["Al", "2e", 0.1018, 0.25, 0.722], ["Al", "2e", 0.7311, 0.25, 0.5295], ["Al", "2e", 0.9732, 0.25, 0.1247]], "relaxed_in": "r²SCAN", "starting_structure": "a calculated one from the Alexandria database"}, "ground_state": {"method": "r²SCAN", "program": "our DFT code", "energy_above_hull_meV_per_atom": 51, "magnetic_order": "ferrimagnetic", "kind_of_order_is_decided_in_this_method": false}, "notes_on_the_results": {"notes": ["Within 1.5 eV of the Fermi level the density of states, per eV and atom and averaged over about 0.1 eV, is highest (1.38) at −1.30 eV. It stays above half of that from −2.53 to −0.73 eV, which reaches beyond those 1.5 eV. Within 1.5 eV of the Fermi level it is lowest (0.49) at −0.55 eV.", "The remaining notes are on the crystal's structure and ground state.", "The magnetic order is undecided, since the lowest states are too close to rank with confidence."]}, "run_times": {"this_property": ["Our DFT code, r²SCAN single point with density of states (20 atoms, 160 k-points, 882-point k-mesh for the density of states, spin-polarised): 3.3 min on 16 vCPUs (AMD EPYC)."]}}